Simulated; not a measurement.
{"formula": "CuAl6Si2", "space_group": "P-62m", "property": "relaxed structure and formation energy", "method": {"name": "r²SCAN", "program": "dft", "known_error": "On alloys and other crystals with few anions or none in our tests, it missed measured formation enthalpies by 0.05 eV per atom and volumes by 1.5% on average. Its competing phases and elements may have used any of our builds. Put on one zero, their energies agreed within 0.13 meV per atom in nine of ten, but about one magnetic run in fifty ended in another state."}, "notes": ["A learned potential took the relaxation's first steps, and DFT finished it. No distortion of lower symmetry was looked for, except any that an order of spins or orbitals brings, so the crystal may be unstable against one.", "The hull is built from a list of measured and predicted phases of these elements, in the same method. Most of those were relaxed by a learned potential and then loosely by DFT, which in a few left the potential's cell as it was.", "In our tests the cohesive energies of 22 transition metals missed by 0.4 eV per atom on average, and a compound carries its elements' errors in proportion.", "The states at the Fermi level are averaged over about 0.1 eV.", "A label such as Al1 counts that element's sites, in the structure's order.", "The formation energy is relative to fcc Cu, fcc Al and diamond Si.", "Our list of phases has no other structure of this formula, so none was compared."], "structure": {"cell": {"a": 6.544, "c": 3.767}, "sites": [["Cu", "1a", 0, 0, 0], ["Al", "3f", 0.3915, 0, 0], ["Al", "3g", 0.7514, 0, 0.5], ["Si", "2d", "1/3", "2/3", 0.5]], "relaxed_in": "r²SCAN", "before_relaxation": {"source": "a calculated one from the Alexandria database", "space_group": "P-62m", "cell": {"a": 6.565, "c": 3.867}, "sites": [["Cu", "1a", 0, 0, 0], ["Al", "3f", 0.3956, 0, 0], ["Al", "3g", 0.751, 0, 0.5], ["Si", "2d", "1/3", "2/3", 0.5]]}}, "values": {"formation_energy_eV_per_atom": 0.053, "energy_above_hull_meV_per_atom": 124, "cohesive_energy_eV_per_atom": 3.81, "band_gap_eV": 0.0, "states_at_fermi_level_per_eV_per_atom": 0.34, "unenhanced_sommerfeld_coefficient_mJ_per_K2_per_mol_of_atoms": 0.79, "density_g_per_cm3": 3.35, "volume_Å3_per_atom": 15.52, "magnetic_order": "none", "dimensions_of_bonding": 3, "is_polar": false, "nearest_neighbours_Å": {"Cu–Al": 2.49, "Al–Si": 2.51}, "neighbours": {"Cu": "9 Al (6 at 2.49 and 3 at 2.56 Å) [tricapped trigonal prism]", "Al1": "1 Cu at 2.56 Å, 4 Si at 2.76 Å and 6 Al (4 at 2.93 and 2 at 3.02 Å)", "Al2": "2 Cu at 2.49 Å, 2 Si at 2.51 Å and 8 Al (2 at 2.82, 4 at 2.93 and 2 at 3.02 Å)", "Si": "9 Al (3 at 2.51 and 6 at 2.76 Å) [tricapped trigonal prism]"}, "shortest_distances_of_other_pairs_Å": {"Cu–Cu": 3.77, "Si–Si": 3.77}, "lowest_mixture_of_other_formulas": [{"formula": "Al", "share_of_atoms": 0.444}, {"formula": "CuAl2", "space_group": "Fm-3m", "share_of_atoms": 0.333, "formation_energy_eV_per_atom": -0.211, "structure_is_from": "the Materials Project"}, {"formula": "Si", "share_of_atoms": 0.222}], "energy_above_that_mixture_meV_per_atom": 124}, "notes_on_the_results": {"notes": ["No moments survive from a start with parallel spins."]}, "run_times": {"relaxation_and_ground_state": ["The learned potential PET-MAD, first guess at the structure, which DFT may not use (9 atoms): 14 s on 4 vCPUs (Intel Xeon).", "r²SCAN single point, 4 runs (9 atoms): from 9 s (96 k-points, spin-polarised) to 22 s (270 k-points, spin-polarised, light settings) on 4 vCPUs (Intel Xeon), summing to 55 s.", "r²SCAN relaxation (9 atoms, 360 k-points, 5 steps): 15 s on 4 vCPUs (Intel Xeon).", "r²SCAN relaxation (9 atoms, 832 k-points, 6 steps): 9 s on 16 vCPUs (AMD EPYC).", "r²SCAN single point with band energies (9 atoms, 396 k-points, bands at 144 k-points): 23 s on 4 vCPUs (Intel Xeon).", "Together these used 9.5 vCPU-minutes."]}}